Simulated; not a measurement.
{"formula": "ZrSe3", "space_group": "P2_1/m", "property": "relaxed structure and ground state", "method": {"name": "vdW-DF-cx", "program": "VASP 6.6.1", "in_general": "The crystal is relaxed with density functional theory in VASP, a plane-wave PAW code, using vdW-DF-cx, a nonlocal van der Waals functional, with spin. DFT starts from a learned potential's guess (PET-MAD or PET-OMat) where that lies near the starting structure, and from the starting structure too where the guess goes far. A few collinear magnetic orders are tried wherever a moment survives, and the relaxation keeps the starting symmetry unless such an order lowers it. All this is at 0 K, for perfectly ordered crystals, without zero-point energy, spin–orbit coupling or a Hubbard U. VASP gives the energies, forces and stresses, and our own optimiser moves the atoms and the cell, with the stress corrected for the finite cutoff."}, "structure": {"cell": {"a": 5.376, "b": 3.725, "c": 9.38, "beta": 97.26}, "sites": [["Zr", "2e", 0.2153, 0.25, 0.3405], ["Se", "2e", 0.0509, 0.25, 0.8281], ["Se", "2e", 0.6068, 0.25, 0.8372], ["Se", "2e", 0.7371, 0.25, 0.4439]], "relaxed_in": "vdW-DF-cx", "starting_structure": "a measured one from the Crystallography Open Database", "before_relaxation": {"space_group": "P2_1/m", "cell": {"a": 5.41, "b": 3.77, "c": 9.45, "beta": 97.5}, "sites": [["Zr", "2e", 0.215, 0.25, 0.343], ["Se", "2e", 0.045, 0.25, 0.825], ["Se", "2e", 0.612, 0.25, 0.831], ["Se", "2e", 0.736, 0.25, 0.447]]}}, "values": {"volume_Å3_per_atom": 23.29, "density_g_per_cm3": 5.85, "formation_energy_eV_per_atom": -1.099, "band_gap_eV": 0.0, "magnetic_order": "none"}, "measured": ["Measured at an unlisted temperature: a = 5.410 Å, b = 3.770 Å, c = 9.450 Å and β = 97.50° (Naturwissenschaften 45, 416, 1958; COD 1538873). The relaxed volume is 2.5% smaller. In the measured cell, the relaxed fractional coordinates put every atom within 0.07 Å of its measured place."], "notes_on_the_results": {"notes": ["Relaxed ZrSe₃: space group P2_1/m, 8 atoms in the primitive cell, 23.29 Å³ per atom, 5.85 g/cm³", "Neighbours: Zr has 8 Se at 2.73 to 2.86 Å. Se1 has 1 Se at 2.40 Å and 2 Zr at 2.73 Å. Se2 has 1 Se at 2.40 Å and 2 Zr at 2.75 Å. Se3 has 4 Zr (2 at 2.74, 1 at 2.85 and 1 at 2.86 Å). The shortest Zr–Zr distance is 3.72 Å.", "The strongest bonds, judged by their lengths, form layers, and the shortest contact between those is Se–Se at 3.82 Å.", "Formation energy: −1.099 eV per atom, from hcp Zr (space group P6_3/mmc) and trigonal Se (space group P3_121).", "Magnetism: no moments. No lower state came from starting with parallel spins.", "Band gap (vdW-DF-cx): none, as the valence and conduction bands overlap, by at least 0.06 eV. The density of states at the Fermi level, averaged over about 0.1 eV, is 0.09 per eV per atom."]}, "run_times": {"this_calculation": ["VASP, vdW-DF-cx single point, 3 runs (8 atoms, light settings): from 25 s (126 k-points) to 1.9 min (126 k-points, spin-polarised) on 16 vCPUs, summing to 2.9 min.", "The learned potential PET-OMat, finite-difference Hessian to precondition DFT's relaxation, 3 runs (8 atoms): 11 to 14 s each on 4 vCPUs (AMD EPYC), summing to 38 s.", "VASP, vdW-DF-cx relaxation, 3 runs (8 atoms): from 2.6 min (288 k-points, 3 steps) to 6.8 min (48 k-points, 8 steps) on 16 vCPUs, summing to 12 min.", "VASP, vdW-DF-cx single point with band energies (8 atoms, 252 k-points, bands at 857 k-points): 8.2 min on 16 vCPUs (AMD EPYC).", "Together these used 6.3 vCPU-hours."]}}